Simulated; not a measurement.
{"formula": "Sr3Al2WO9", "space_group": "P-3m1", "property": "Seebeck coefficient against doping and temperature", "of": {"carriers": "holes"}, "method": {"name": "Boltzmann equation at a constant relaxation time, on HSE06's bands with spin–orbit coupling, as our own script fitted them to its levels and r²SCAN's", "program": "The DFT code and BoltzTraP2 26.3.1", "known_error": "In our only tests with gaps over 1 eV in r²SCAN, on three oxides and TiCoSb, whose gaps reach 2.2 eV, it fell short of all 14 measured coefficients, typically by a third."}, "notes": ["BoltzTraP2 interpolated the bands from 183 k-points that symmetry leaves distinct, and misses further points near the edges by about 1 meV.", "Each mass is that of one parabolic band with as many holes and the same conductivity or Seebeck coefficient.", "The values without an axis are for grains of all orientations side by side.", "While one sign of carrier conducts, the coefficient depends on how the relaxation time changes with energy, and not on its length. The second set of values has scattering in proportion to the density of states, which in doped crystals missed measurements by more, nearly always falling short, and sometimes had the wrong sign.", "Doping only moves the Fermi level in the static crystal's bands, which is crude at 10²¹ per cm³. Phonon drag and polarons are left out, and whether the crystal can be so doped or so heated isn't calculated.", "The remaining notes are on the crystal's structure and ground state.", "The gap in r²SCAN is typically 20 to 30% too narrow, by our tests.", "With spin–orbit coupling a gap in r²SCAN is usually too narrow, so it needn't be nearer the real one than the gap without."], "caution": "Some of these results are doubtful; see the notes after them.", "values": {"net_doping_per_cm3": [1e+18, 1e+19, 1e+20, 1e+21], "seebeck_coefficient_microvolt_per_K": {"300 K": [588, 392, 218, 121], "600 K": [754, 557, 364, 198], "900 K": [823, 625, 428, 240]}, "seebeck_coefficient_with_scattering_by_density_of_states_microvolt_per_K": {"300 K": [489, 293, 115, 28], "600 K": [622, 425, 234, 100], "900 K": [721, 523, 329, 170]}, "seebeck_coefficient_by_axis_microvolt_per_K": {"a": {"300 K": [587, 391, 216, 119], "600 K": [754, 557, 364, 200], "900 K": [825, 627, 430, 243]}, "c": {"300 K": [599, 404, 235, 135], "600 K": [753, 555, 361, 180], "900 K": [799, 600, 403, 208]}}, "conductivity_over_relaxation_time_1e18_per_ohm_m_s": {"300 K": [0.019, 0.18, 1.7, 14], "600 K": [0.015, 0.15, 1.4, 13], "900 K": [0.013, 0.13, 1.3, 12]}, "conductivity_over_relaxation_time_by_axis_1e18_per_ohm_m_s": {"a": {"300 K": [0.026, 0.26, 2.4, 19], "600 K": [0.02, 0.2, 2.0, 18], "900 K": [0.018, 0.18, 1.8, 17]}, "c": {"300 K": [0.0043, 0.043, 0.4, 4.2], "600 K": [0.0037, 0.037, 0.37, 3.5], "900 K": [0.0031, 0.031, 0.31, 2.9]}}, "fermi_level_below_the_valence_band_top_eV": {"300 K": [-0.11, -0.05, 0.02, 0.13], "600 K": [-0.29, -0.17, -0.05, 0.09], "900 K": [-0.51, -0.33, -0.15, 0.04]}, "conductivity_mass_in_electron_masses": {"300 K": [1.5, 1.5, 1.6, 2.0], "600 K": [1.9, 1.9, 2.0, 2.1], "900 K": [2.2, 2.2, 2.2, 2.3]}, "seebeck_mass_in_electron_masses": {"300 K": [2.1, 2.1, 2.4, 4.6], "600 K": [3.8, 3.8, 3.9, 4.7], "900 K": [4.3, 4.3, 4.3, 4.5]}, "highest_power_factor_over_relaxation_time_1e10_W_per_m_K2_s": {"300 K": 21, "600 K": 52, "900 K": 71}, "doping_at_that_power_factor_per_cm3": {"300 K": 1e+21, "600 K": 1e+21, "900 K": 1e+21}, "seebeck_coefficient_at_that_power_factor_microvolt_per_K": {"300 K": 121, "600 K": 198, "900 K": 240}, "gap_of_these_bands_eV": 3.39}, "structure": {"cell": {"a": 5.426, "c": 6.684}, "sites": [["Sr", "1a", 0, 0, 0], ["Sr", "2d", "1/3", "2/3", 0.3143], ["Al", "2d", "1/3", "2/3", 0.8522], ["W", "1b", 0, 0, 0.5], ["O", "3e", 0.5, 0, 0], ["O", "6i", 0.1669, 0.8331, 0.6651]], "relaxed_in": "r²SCAN", "starting_structure": "a calculated one from the Alexandria database"}, "ground_state": {"method": "r²SCAN", "program": "dft", "energy_above_hull_meV_per_atom": 0, "magnetic_order": "none"}, "notes_on_the_results": {"notes": ["The bands are r²SCAN's, corrected by a fit to HSE06's own levels at 51 k-points. Near the edges the fit misses a point that is left out of it by about 1 meV, on average.", "The bands have a gap of 3.39 eV, against a gap of 2.37 eV in r²SCAN with spin–orbit coupling.", "Within 0.3 eV of their top, the valence bands have maxima at A (one valley), at A (one valley, 0.11 eV lower) and at A (one valley, 0.13 eV lower). Valleys with a barrier of under 15 meV between them count as one.", "The highest power factor is sought among the dopings of 10¹⁷ to 10²¹ per cm³ that give the coefficient the carriers' own sign, and leave the Fermi level within 0.5 eV of the gap. At 300, 600 and 900 K it is still rising at one of those limits."]}, "run_times": {"this_property": ["r²SCAN+SOC single point with band energies, 4 runs (15 atoms, 72 k-points): from 6 s (bands at 6 k-points) to 15 s (bands at 86 k-points) on 16 vCPUs (AMD EPYC), summing to 46 s.", "Gaussian-process model of a hybrid's correction to the bands, 3 runs: 1 to 2 s each on 4 vCPUs (AMD EPYC), summing to 4 s.", "HSE06+SOC single point with band energies, 2 runs (15 atoms, 18 k-points, light settings): 82 s (bands at 25 k-points) and 97 s (bands at 20 k-points) on 16 vCPUs (AMD EPYC).", "BoltzTraP2, band interpolation and Boltzmann transport (15 atoms, 8 bands, 183 irreducible k-points): 4 s on 4 vCPUs (AMD EPYC).", "BoltzTraP2, band interpolation and search for valleys (15 atoms, 8 bands, 183 irreducible k-points): 2 s on 4 vCPUs (AMD EPYC).", "Together these used 61 vCPU-minutes."]}}